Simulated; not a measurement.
{"material": "amorphous As₂Se₃", "defect": "holes trapped by the film itself, singly and as a closed-shell pair", "method": "These results are calculated by density functional theory, in the hybrid HSE06 unless a key names another functional. The film is modelled by 6 periodic cells, with no surface, which were chosen from 10 for a low energy and a wide gap. First a learned NEP potential quenched them from the melt at about 0.5 K/ps under 0.3 GPa, and the learned PET-MAD-S 1.6 annealed those. r²SCAN then aged each by keeping whichever of over 100 local disturbances lowered it, and r²SCAN+rVV10 relaxed it to zero stress. Plain r²SCAN then relaxed its atoms once more. Each site is one cell, with the deepest trap that was found in it at each charge. A pair can lie elsewhere than a single carrier, or switch several bonds, so U needn't be one trap's. A plane-wave PAW code relaxed each charge at fixed volume and spin, first in r²SCAN (500 eV) from distorted starts and from the neighbouring charges' structures, and then in HSE06 (450 eV) from the best of those, at Γ. Spin–orbit coupling and zero-point motion are left out. Charged cells have Kumagai and Oba's correction, and vertical levels that of Gake et al., both in our own code, with the film's dielectric constants from perturbation theory in r²SCAN, at Γ in one to three of its cells.", "known_error": "The cell's size and the search weren't tested for this film. In oxides and nitrides each moved a site's level in HSE06 by about 0.2 eV, which is as large as many of these depths. A pair of carriers is seldom located here, and counts as trapped even where it isn't located.", "check_against_measurements": "Only one quantity was checked in a chalcogenide glass. In As₂Se₃, HSE06's U of a trapped electron or hole averaged −0.39 eV, with a standard deviation of 0.31 over 12 values, against −0.72 for native defects from photoconductivity. That has the right sign, but misses our bar of 0.3 eV, and the measured defects needn't be these.", "definitions": "A level is the Fermi level at which two relaxed charges are equal in energy, whatever barrier lies between them. A vertical level keeps the atoms of its first charge, and has no attraction between electron and hole. Each method's edges are its own highest filled and lowest empty levels of the same cell with nothing added. They can be tail states, and they and the film's own traps can lie on the miscoordinated atoms that a fast quench leaves. U is the level at which a charge gains an electron less that at which it loses one. A carrier counts as spread if under about half of it lies in a sphere of 15 atoms' volume. So small a cell can't hold a shallow, hydrogen-like state. A state with no unpaired electron is spin-restricted. Each method has its own state of each charge, which is the lowest that it found, except that one with a spread carrier has to be 0.7 eV lower to count. Charges that weren't tried can be lower, as the film itself can trap further carriers. A bond is any contact within 0.45 Å of the covalent radii's sum that no third atom bridges at over 80°. An atom's spin or share is that in its Voronoi cell.", "charges_tried": ["+2", "+1", "0"], "site": "5 of 6", "the_host_cells_atoms_by_number_of_bonds_in_r2scan": {"As": {"3": 42}, "Se": {"2": 63}}, "structure_before_relaxing_made_from_the_r2scan_host": {"lattice_angstrom": [[14.631, -0.016, 0.086], [-0.021, 14.666, -0.429], [0.093, -0.438, 14.847]], "positions_angstrom": {"As1": [3.5, 9.42, 11.75], "As2": [9.68, 2.71, 6.6], "As3": [9.05, 6.5, 13.01], "As4": [1.56, 3.81, 5.46], "As5": [3.87, 2.2, 12.58], "As6": [13.83, 0.95, 4.56], "As7": [13.37, 8.59, 2.77], "As8": [9.74, 13.89, 7.58], "As9": [6.78, 2.42, 8.79], "As10": [10.58, 9.56, 0.08], "As11": [11.52, 11.03, 6.82], "As12": [10.64, 1.43, 12.96], "As13": [4.11, 0.84, 5.45], "As14": [2.06, 5.01, 12.27], "As15": [11.96, 0.11, 7.08], "As16": [6.98, 10.49, 1.29], "As17": [14.53, 3.42, 9.66], "As18": [12.59, 3.11, 4.46], "As19": [7.08, 1.42, 3.24], "As20": [7.65, 8.81, 4.9], "As21": [7.92, 5.53, 4.73], "As22": [1.98, 14.15, 2.75], "As23": [2.21, 9.26, 3.86], "As24": [0.4, 7.79, 10.98], "As25": [7.58, 9.55, 9.18], "As26": [12.7, 8.0, 7.73], "As27": [12.56, 10.32, 10.58], "As28": [0.17, 12.08, 5.27], "As29": [7.2, 13.88, 9.4], "As30": [5.56, 5.06, 13.48], "As31": [9.22, 11.31, 9.88], "As32": [12.44, 5.58, 7.5], "As33": [10.35, 6.59, 1.97], "As34": [10.34, 1.87, 1.7], "As35": [9.12, 13.43, 1.25], "As36": [4.02, 8.65, 6.73], "As37": [3.33, 11.39, 0.53], "As38": [3.63, 4.27, 8.37], "As39": [4.9, 4.21, 4.22], "As40": [11.92, 13.83, 10.19], "As41": [4.9, 0.21, 10.05], "As42": [2.02, 4.37, 14.72], "Se43": [4.87, 11.31, 11.06], "Se44": [13.18, 12.4, 11.62], "Se45": [8.57, 10.11, 14.26], "Se46": [1.78, 9.63, 10.11], "Se47": [10.44, 14.69, 2.85], "Se48": [13.75, 9.97, 0.81], "Se49": [2.85, 3.17, 3.49], "Se50": [5.58, 11.76, -0.24], "Se51": [7.85, 7.09, 6.6], "Se52": [11.18, 3.6, 13.84], "Se53": [13.45, 13.92, 8.31], "Se54": [10.33, 9.82, 11.38], "Se55": [5.71, 2.64, 5.89], "Se56": [8.02, 12.78, 11.37], "Se57": [10.18, 4.63, 11.97], "Se58": [10.14, 8.97, 2.38], "Se59": [4.92, 13.66, 6.38], "Se60": [7.98, 1.38, 10.59], "Se61": [2.15, 2.66, 9.49], "Se62": [11.94, 11.46, 0.6], "Se63": [0.67, 1.71, 6.21], "Se64": [6.8, 8.68, 11.26], "Se65": [8.4, 4.11, 8.11], "Se66": [11.45, 6.76, 9.35], "Se67": [12.42, 3.07, 2.07], "Se68": [0.11, 5.34, 8.13], "Se69": [2.51, 13.66, 0.46], "Se70": [2.31, 10.91, 13.24], "Se71": [3.99, 5.89, 0.54], "Se72": [10.31, 5.82, 4.25], "Se73": [5.61, 10.91, 8.86], "Se74": [5.2, 14.6, 3.09], "Se75": [7.48, 0.45, 1.06], "Se76": [3.13, 7.31, 4.94], "Se77": [3.46, 13.52, 8.22], "Se78": [6.01, 2.71, 13.57], "Se79": [6.9, 7.16, 3.28], "Se80": [12.73, 6.5, 1.7], "Se81": [5.2, 6.92, 7.95], "Se82": [4.14, -0.18, 12.27], "Se83": [3.15, 6.48, 9.21], "Se84": [5.73, 10.0, 5.63], "Se85": [11.46, 0.14, 14.8], "Se86": [9.36, 11.89, 6.26], "Se87": [2.47, 2.04, 14.53], "Se88": [14.34, 4.75, 4.36], "Se89": [7.98, 12.05, 2.85], "Se90": [7.68, 6.5, 11.06], "Se91": [0.59, 12.17, 2.91], "Se92": [7.53, 5.66, 14.71], "Se93": [8.42, 0.6, 6.58], "Se94": [11.34, 2.16, 8.23], "Se95": [12.67, 1.17, 11.68], "Se96": [0.64, 9.71, 5.63], "Se97": [-0.19, 4.32, 11.86], "Se98": [6.11, 3.42, 2.27], "Se99": [1.55, 7.26, 13.03], "Se100": [13.43, 9.01, 12.36], "Se101": [5.44, 4.07, 9.96], "Se102": [15.01, 1.07, 2.48], "Se103": [1.01, 7.86, 2.26], "Se104": [12.46, 11.99, 4.82], "Se105": [11.1, 8.79, 6.11]}}, "gap_in_hse06_ev": 1.98, "gap_in_r2scan_ev": 1.45, "levels": [{"charges": "+2/+1", "above_valence_edge_in_hse06_ev": 0.32, "below_conduction_edge_in_hse06_ev": 1.65, "above_valence_edge_in_r2scan_ev": -0.01}, {"charges": "+1/0", "above_valence_edge_in_hse06_ev": 0.15, "below_conduction_edge_in_hse06_ev": 1.83, "above_valence_edge_in_r2scan_ev": 0.0}, {"charges": "+2/0", "above_valence_edge_in_hse06_ev": 0.24, "below_conduction_edge_in_hse06_ev": 1.74, "above_valence_edge_in_r2scan_ev": 0.0}], "vertical_levels": [{"from_charge": "+1", "to_charge": "+2", "above_valence_edge_in_hse06_ev": -0.12, "below_conduction_edge_in_hse06_ev": 2.1, "notes_on_hse06": ["Here it lies within the valence band."]}, {"from_charge": "+1", "to_charge": "0", "above_valence_edge_in_hse06_ev": 0.5, "below_conduction_edge_in_hse06_ev": 1.48}], "u_by_charge_in_hse06_ev": {"+1": -0.17}, "states_in_hse06": [{"charge": "+2", "unpaired_electrons": 0, "carriers": "paired, and not located", "lowest_of_the_charges_tried_at_fermi_levels": "below 0.24 eV", "correction_included_in_hse06_ev": 0.33, "shortest_new_or_shortened_bonds_of_the_film": ["As8–As29 at 2.56 Å", "As6–As15 at 2.57 Å"], "other_minima": [{"uncorrected_energy_over_this_in_hse06_ev": 0.18, "unpaired_electrons": 0}], "unpaired_electrons_tried_in_either_method": [0], "starts": {"HSE06": 3, "r²SCAN": 14}, "largest_force_ev_per_angstrom": 0.019, "relaxed_positions_of_atoms_that_moved_over_0.15_angstrom": {"As1": [3.73, 9.68, 12.17], "As2": [9.48, 2.4, 6.07], "As3": [9.05, 6.39, 13.18], "As5": [3.96, 2.23, 12.39], "As6": [13.7, 1.27, 5.17], "As8": [9.18, 13.75, 7.49], "As9": [6.78, 2.36, 8.41], "As10": [10.52, 9.72, 0.01], "As11": [11.2, 11.07, 7.02], "As13": [3.94, 0.72, 5.21], "As15": [12.04, -0.03, 6.65], "As16": [7.03, 10.74, 1.35], "As17": [14.66, 3.63, 9.66], "As18": [12.46, 3.32, 4.37], "As19": [6.96, 1.28, 3.15], "As20": [7.38, 8.86, 4.8], "As21": [7.56, 5.61, 4.21], "As22": [1.66, 13.6, 3.4], "As23": [2.09, 8.89, 4.0], "As24": [0.69, 8.11, 10.99], "As25": [7.57, 9.38, 9.3], "As26": [12.69, 8.11, 8.1], "As27": [12.66, 10.51, 10.49], "As28": [-0.11, 11.36, 5.52], "As29": [7.34, 13.89, 9.26], "As30": [5.69, 4.82, 13.49], "As31": [9.34, 11.09, 9.76], "As32": [12.66, 5.7, 7.76], "As33": [10.3, 6.67, 1.64], "As34": [10.64, 1.92, 1.62], "As35": [9.35, 13.49, 1.26], "As36": [3.84, 8.5, 6.82], "As37": [3.31, 11.46, 0.78], "As38": [3.7, 4.44, 8.47], "As39": [4.6, 4.01, 3.77], "As40": [11.85, 13.98, 9.8], "As41": [4.85, 0.21, 9.78], "Se43": [5.31, 11.39, 11.38], "Se44": [13.15, 12.7, 11.33], "Se45": [8.55, 10.43, 14.29], "Se46": [2.27, 9.83, 10.3], "Se47": [10.6, 14.83, 2.85], "Se48": [13.7, 9.81, 0.66], "Se49": [2.43, 3.02, 3.35], "Se50": [5.51, 12.13, 0.07], "Se51": [7.62, 6.93, 6.22], "Se52": [11.36, 3.53, 13.76], "Se53": [13.52, 14.1, 8.01], "Se54": [10.52, 9.92, 11.43], "Se55": [5.33, 2.67, 5.66], "Se56": [8.37, 12.84, 11.12], "Se59": [4.81, 13.62, 6.19], "Se60": [8.13, 1.43, 10.18], "Se61": [2.27, 2.78, 9.54], "Se63": [0.76, 1.92, 6.58], "Se64": [6.92, 8.62, 11.45], "Se65": [8.39, 3.94, 7.58], "Se66": [11.85, 6.68, 9.8], "Se67": [12.83, 2.86, 2.08], "Se68": [0.38, 5.58, 8.22], "Se69": [2.29, 13.63, 1.1], "Se70": [2.38, 11.18, 13.48], "Se71": [4.11, 5.61, 0.54], "Se72": [9.97, 5.71, 3.79], "Se73": [5.71, 10.89, 9.12], "Se74": [5.3, 14.23, 3.2], "Se75": [7.7, 0.43, 1.02], "Se76": [3.16, 7.0, 5.07], "Se77": [3.51, 13.38, 8.16], "Se78": [6.08, 2.47, 13.45], "Se79": [6.66, 7.45, 2.97], "Se81": [5.21, 7.02, 8.12], "Se82": [4.09, -0.15, 11.97], "Se83": [3.49, 6.51, 9.68], "Se84": [5.46, 9.93, 5.75], "Se85": [11.67, 0.14, 14.7], "Se86": [9.0, 11.7, 6.28], "Se87": [2.42, 1.98, 14.21], "Se88": [14.18, 4.91, 4.76], "Se89": [8.19, 12.19, 2.89], "Se90": [7.7, 6.41, 11.23], "Se91": [0.5, 11.52, 3.22], "Se92": [7.64, 5.24, 14.78], "Se93": [8.13, 0.38, 6.27], "Se94": [11.29, 2.02, 7.6], "Se95": [12.45, 1.34, 11.37], "Se96": [0.41, 9.0, 5.71], "Se98": [5.68, 2.9, 1.95], "Se99": [1.63, 7.38, 13.07], "Se100": [13.72, 9.4, 12.3], "Se101": [5.63, 3.93, 9.81], "Se102": [14.52, 0.34, 3.16], "Se103": [0.99, 7.66, 2.25], "Se104": [12.24, 11.39, 4.87], "Se105": [10.64, 8.75, 7.02]}}, {"charge": "+1", "unpaired_electrons": 1, "carriers": "bound", "correction_included_in_hse06_ev": 0.1, "shortest_new_or_shortened_bonds_of_the_film": ["As8–As29 at 2.81 Å"], "atoms_with_most_spin": [{"atom": "As41", "spin": 0.18, "bonds": "Se at 2.36, Se at 2.36, As at 2.63 Å"}, {"atom": "As15", "spin": 0.15, "bonds": "Se at 2.38, Se at 2.40, As at 2.62 Å"}, {"atom": "As8", "spin": 0.1, "bonds": "Se at 2.38, Se at 2.40, As at 2.62, As at 2.81 Å"}], "unpaired_electrons_tried_in_either_method": [1], "starts": {"HSE06": 6, "r²SCAN": 10}, "largest_force_ev_per_angstrom": 0.019, "relaxed_positions_of_atoms_that_moved_over_0.15_angstrom": {"As1": [3.66, 9.55, 12.02], "As2": [9.55, 2.44, 6.2], "As6": [13.7, 1.16, 4.95], "As8": [9.46, 13.7, 7.49], "As9": [6.81, 2.34, 8.53], "As10": [10.49, 9.71, 0.08], "As11": [11.31, 10.86, 6.89], "As13": [4.01, 0.78, 5.33], "As15": [11.76, -0.19, 6.87], "As16": [7.01, 10.77, 1.38], "As17": [14.66, 3.56, 9.63], "As18": [12.57, 3.33, 4.45], "As20": [7.42, 8.85, 4.82], "As21": [7.56, 5.6, 4.32], "As22": [1.77, 13.9, 3.09], "As23": [2.12, 9.14, 3.99], "As24": [0.57, 8.0, 10.97], "As28": [-0.01, 11.77, 5.44], "As30": [5.69, 4.82, 13.45], "As32": [12.7, 5.58, 7.55], "As33": [10.3, 6.74, 1.75], "As34": [10.54, 2.0, 1.69], "As35": [9.33, 13.55, 1.27], "As36": [3.88, 8.6, 6.85], "As37": [3.34, 11.47, 0.72], "As38": [3.7, 4.39, 8.47], "As39": [4.73, 4.09, 3.97], "As40": [11.75, 13.91, 10.05], "Se43": [5.16, 11.34, 11.28], "Se44": [13.06, 12.57, 11.52], "Se45": [8.52, 10.37, 14.31], "Se46": [2.07, 9.79, 10.27], "Se47": [10.6, 14.86, 2.86], "Se49": [2.65, 3.01, 3.41], "Se50": [5.54, 12.16, 0.04], "Se51": [7.64, 6.97, 6.3], "Se52": [11.35, 3.63, 13.81], "Se53": [13.27, 13.84, 8.16], "Se55": [5.5, 2.66, 5.76], "Se56": [8.21, 12.85, 11.25], "Se57": [10.33, 4.76, 12.04], "Se60": [8.12, 1.4, 10.31], "Se61": [2.27, 2.76, 9.59], "Se63": [0.72, 1.87, 6.4], "Se64": [6.9, 8.64, 11.37], "Se65": [8.39, 3.94, 7.69], "Se66": [11.69, 6.61, 9.48], "Se67": [12.68, 3.04, 2.09], "Se68": [0.37, 5.5, 8.18], "Se69": [2.3, 13.64, 0.78], "Se70": [2.37, 11.02, 13.42], "Se71": [4.1, 5.71, 0.48], "Se72": [9.97, 5.67, 3.85], "Se73": [5.67, 10.88, 9.04], "Se74": [5.19, 14.42, 3.11], "Se75": [7.67, 0.5, 1.05], "Se76": [3.08, 7.21, 5.07], "Se78": [6.05, 2.47, 13.54], "Se79": [6.66, 7.41, 3.04], "Se80": [12.69, 6.51, 1.87], "Se81": [5.19, 7.0, 8.08], "Se82": [4.05, -0.19, 12.11], "Se83": [3.44, 6.49, 9.63], "Se84": [5.53, 9.98, 5.76], "Se85": [11.6, 0.24, 14.78], "Se86": [9.14, 11.66, 6.27], "Se87": [2.41, 2.01, 14.34], "Se88": [14.35, 4.91, 4.58], "Se89": [8.16, 12.24, 2.9], "Se91": [0.51, 11.87, 3.12], "Se92": [7.63, 5.31, 14.74], "Se93": [8.25, 0.38, 6.4], "Se94": [11.33, 2.0, 7.73], "Se95": [12.54, 1.26, 11.51], "Se96": [0.53, 9.44, 5.76], "Se98": [5.89, 3.14, 2.09], "Se100": [13.58, 9.22, 12.33], "Se101": [5.63, 3.97, 9.84], "Se102": [14.74, 0.75, 2.84], "Se104": [12.31, 11.67, 4.86], "Se105": [10.89, 8.58, 6.36]}}, {"charge": "0", "unpaired_electrons": 0, "lowest_of_the_charges_tried_at_fermi_levels": "above 0.24 eV", "unpaired_electrons_tried_in_either_method": [0], "starts": {"HSE06": 2, "r²SCAN": 4}, "largest_force_ev_per_angstrom": 0.024, "relaxed_positions_of_atoms_that_moved_over_0.15_angstrom": {"As3": [8.97, 6.46, 13.14], "As16": [6.98, 10.64, 1.38], "As30": [5.57, 4.82, 13.44], "As42": [1.96, 4.31, 14.58], "Se50": [5.58, 11.96, -0.08], "Se69": [2.38, 13.55, 0.48], "Se71": [3.95, 5.75, 0.42], "Se78": [5.89, 2.47, 13.64], "Se80": [12.69, 6.55, 1.88], "Se82": [4.03, -0.26, 12.15], "Se87": [2.29, 1.97, 14.35], "Se89": [8.07, 12.19, 2.87], "Se92": [7.5, 5.38, 14.72], "Se97": [-0.23, 4.37, 11.72]}}], "converged_relaxations_on_16_vcpus": {"HSE06": {"count": 11, "median_seconds": 655, "longest_seconds": 1730}, "r²SCAN": {"count": 28, "median_seconds": 166, "longest_seconds": 383}}}